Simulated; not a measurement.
{"formula": "Hg3SbBr3", "space_group": "Pm", "property": "refractive index and optical absorption", "method": {"name": "r²SCAN+rVV10 by independent particles, moved to HSE06's gap, without excitons, local fields, phonons or spin–orbit coupling", "program": "dft", "known_error": "In our tests on 54 crystals with direct gaps over 1.2 eV, it missed the refractive index measured below the gap by 3% on average, while Abbe numbers were about a quarter too high, and absorption near the edge was often only half the measured."}, "notes": ["Local fields would lower the index and the absorption most for light polarised perpendicular to its layers. In our tests on four layered semiconductors, that index less the one within the layers was 0.2 to 0.6 too high, so a large birefringence may be half the real one, and a small one many times too small or of the wrong sign. If p, d or f levels of Hg and Sb form a band edge, spin–orbit coupling mixes them, which can shrink the spread between polarisations.", "The onsets share the error of HSE06's gap. In our tests on 150 semiconductors to which it gave 1 to 4 eV, HSE06 missed the measured gap by 0.3 eV on average, and was up to about 1 eV too narrow in ionic ones."], "caution": "The crystal's structure or ground state is in some doubt; see the notes after the results.", "values": {"refractive_index_at_long_wavelengths": 2.72, "electronic_permittivity": 7.38, "refractive_index_at_589_nm": 2.8, "refractive_index_at_589_nm_by_polarisation": {"along b": 2.54, "at 47° from a": 2.92, "at 34° from c": 3.08}, "birefringence_at_long_wavelengths": 0.509, "birefringence_at_589_nm": 0.538, "abbe_number": null, "onset_of_direct_absorption_at_1_per_μm_eV": 1.14, "onset_above_band_gap_eV": 0.01, "onset_of_direct_absorption_at_10_per_μm_eV": 1.77, "direct_absorption_at_589_nm_per_μm": 15, "efficiency_of_an_ideal_solar_cell_0.5_μm_thick_by_direct_absorption_percent": 32.6}, "structure": {"cell": {"a": 7.151, "b": 4.864, "c": 6.947, "beta": 76.88}, "sites": [["Hg", "1a", 0, 0, 0], ["Hg", "1a", 0.5576, 0, 0.8909], ["Hg", "1b", 0.2362, 0.5, 0.5366], ["Sb", "1a", 0.2871, 0, 0.6849], ["Br", "1a", 0.6642, 0, 0.2375], ["Br", "1b", 0.1882, 0.5, 0.1672], ["Br", "1b", 0.7938, 0.5, 0.7483]], "relaxed_in": "r²SCAN+rVV10", "starting_structure": "a guess, made by putting other elements into a structure that a learned potential had relaxed, and scaling its cell"}, "ground_state": {"method": "r²SCAN+rVV10", "program": "dft", "energy_above_hull_meV_per_atom": 78, "magnetic_order": "none"}, "notes_on_the_results": {"notes": ["Every transition is moved up by 0.44 eV, which makes the least direct gap 1.13 eV, as in HSE06. That is also its band gap.", "The transition across r²SCAN+rVV10's least direct gap, at Γ, is allowed: its Kane energy 2|p|²/m is 4.16 eV, as a mean over polarisations.", "Some polarisation reaches 1 per μm at 1.13 eV, and at 1.85 eV all of them do, a spread of 0.73 eV. The first polarisation lies along b and the last along c, 90° apart.", "Up to 8 eV, the mean ε₂, smoothed by 0.1 eV, has peaks of 6.6 at 3.6 eV and 6.9 at 4.5 eV.", "Light of 589 nm lies above the direct gap, so the index there is the real part of a complex one, which we haven't tested and which can change fast with the wavelength. The mean index doesn't rise from 656 nm to 486, where it is 2.91 and 2.75, so it has no Abbe number.", "Sunlight (AM1.5G) offers 43.6 mA/cm² above the band gap of 1.13 eV, of which a film 500 nm thick on a mirror, with no reflection at its front, absorbs 42.6. With only the radiative loss of a perfect absorber with that gap, a film's efficiency would be 32.6%.", "The remaining notes are on the crystal's structure and ground state.", "The crystal's relaxation moved far from the starting structure.", "At its size, the gap in r²SCAN+rVV10 is typically 20 to 40% too narrow, by our tests, and can be under half the real one."]}, "run_times": {"this_property": ["HSE06 single point (7 atoms, 64 k-points): 10 s on 16 vCPUs (AMD EPYC).", "r²SCAN+rVV10 single point with independent-particle optics (7 atoms, 144 k-points, 72-point k-mesh for the optics, 89 bands, k·p interpolation between the k-points): 88 s on 4 vCPUs (Intel Xeon).", "r²SCAN+rVV10 single point with independent-particle optics (7 atoms, 144 k-points, 1 k-point for the optics, 13 empty bands): 52 s on 4 vCPUs (Intel Xeon).", "Together these used 12 vCPU-minutes."]}}